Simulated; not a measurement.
{"formula": "MgSiO3", "space_group": "C2/c", "property": "Bader charges", "method": {"name": "r²SCAN, with Bader's analysis of the density", "program": "our DFT code", "known_error": "In our tests on over 100 crystals, our DFT code's and VASP's mean charges of an element differed by 0.01 e in the median, and by about 0.3 e at most, in perchlorates, where our DFT code's match a calculation with all the electrons."}, "notes": ["A Bader charge is not an oxidation state: in a salt it's usually smaller, and in an alloy it also counts how the atoms share the space.", "Our own script averages the atoms' charges, and gives any maximum of the density on a bond between two like atoms of a non-metal or metalloid to those atoms.", "The remaining notes are on the crystal's structure and ground state.", "A real form can lie above another if it is made at high pressure or temperature. DFT can also misrank two forms, as r²SCAN puts rutile above anatase, and hcp Co above bcc.", "The gap in r²SCAN is typically 20 to 30% too narrow, by our tests."], "structure": {"cell": {"a": 9.39, "b": 8.818, "c": 4.994, "beta": 102.46}, "sites": [["Mg", "4e", 0, 0.0958, 0.25], ["Mg", "4e", 0, 0.7286, 0.25], ["Si", "8f", 0.2017, 0.4095, 0.2853], ["O", "8f", 0.1211, 0.2655, 0.1322], ["O", "8f", 0.1217, 0.0916, 0.6408], ["O", "8f", 0.1469, 0.4419, 0.5784]], "relaxed_in": "r²SCAN", "starting_structure": "a calculated one from the Materials Project"}, "values": {"mean_charges_e": {"Mg": 1.77, "Si": 3.32, "O": -1.7}, "mean_basin_volumes_Å3": {"Mg": 4.7, "Si": 2.8, "O": 14.3}}, "ground_state": {"method": "r²SCAN", "program": "our DFT code", "energy_above_hull_meV_per_atom": 9, "magnetic_order": "none"}, "notes_on_the_results": {"notes": ["The remaining notes are on the crystal's structure and ground state.", "The crystal lies 9 meV per atom above another structure of this formula, a measured one (COD 1548551) in space group P2_1/c."]}, "run_times": {"this_property": ["Our DFT code, r²SCAN single point with Bader charges (20 atoms, 196 k-points): 7 s on 16 vCPUs (AMD EPYC)."]}}